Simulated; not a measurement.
{"formula": "Ag9AlS6", "space_group": "P1", "property": "refractive index and optical absorption", "method": {"name": "r²SCAN by independent particles, moved to HSE06's gap, without excitons, local fields, phonons or spin–orbit coupling", "program": "dft", "known_error": "In our tests on 54 crystals with direct gaps over 1.2 eV, it missed the refractive index measured below the gap by 3% on average, while Abbe numbers were about a quarter too high, and absorption near the edge was often only half the measured."}, "notes": ["The onsets share the error of HSE06's gap. In our tests on 80 compounds of Cu or Ag, HSE06 missed the measured gap by 0.35 eV on average, and was usually too narrow.", "The remaining notes are on the crystal's structure and ground state.", "r²SCAN puts Cu's and Ag's filled d levels too high, so such a compound's gap is typically 0.6 to 1.1 eV too narrow, and can close."], "caution": "Some of these results are doubtful; see the notes after them.", "values": {"refractive_index_at_long_wavelengths": 2.86, "electronic_permittivity": 8.2, "refractive_index_at_589_nm": 3.03, "refractive_index_at_589_nm_by_polarisation": {"at 7° from b": 2.98, "at 34° from a": 3.01, "at 26° from c": 3.1}, "birefringence_at_long_wavelengths": 0.069, "birefringence_at_589_nm": 0.119, "abbe_number": null, "onset_of_direct_absorption_at_1_per_μm_eV": 1.08, "onset_above_band_gap_eV": 0.09, "onset_of_direct_absorption_at_10_per_μm_eV": 2.44, "direct_absorption_at_589_nm_per_μm": 7.4, "efficiency_of_an_ideal_solar_cell_0.5_μm_thick_by_direct_absorption_percent": 28.6}, "structure": {"cell": {"a": 7.56, "b": 7.598, "c": 7.664, "alpha": 90.14, "beta": 119.59, "gamma": 119.65}, "sites": [["Ag", "1a", 0, 0, 0], ["Ag", "1a", 0.0237, 0.8028, 0.3918], ["Ag", "1a", 0.2794, 0.2577, 0.4509], ["Ag", "1a", 0.3288, 0.0399, 0.8709], ["Ag", "1a", 0.4788, 0.4984, 1.0019], ["Ag", "1a", 0.5169, 0.0165, 0.4621], ["Ag", "1a", 0.6052, 0.6569, 0.4301], ["Ag", "1a", 0.6902, 0.9616, 0.1507], ["Ag", "1a", 0.9335, 0.3854, 0.4745], ["Al", "1a", 0.9464, 0.496, 0.9588], ["S", "1a", 0.1761, 0.6103, 0.3173], ["S", "1a", 0.205, 0.6384, 0.8561], ["S", "1a", 0.4655, 0.2683, 0.2385], ["S", "1a", 0.6897, 0.6007, 0.8124], ["S", "1a", 0.7141, 0.1358, 0.8585], ["S", "1a", 0.9709, 0.0462, 0.5458]], "relaxed_in": "r²SCAN", "starting_structure": "a calculated one from the Alexandria database"}, "ground_state": {"method": "r²SCAN", "program": "dft", "energy_above_hull_meV_per_atom": 1, "magnetic_order": "none"}, "notes_on_the_results": {"notes": ["Every transition is moved up by 0.53 eV, which makes the least direct gap 1.01 eV, as in HSE06. That is also its band gap, to within 0.02 eV.", "The transition across r²SCAN's least direct gap, at Γ, is weak: its Kane energy 2|p|²/m is 0.89 eV, as a mean over polarisations. The first transition at that point whose mean Kane energy is 1 eV or more lies 0.10 eV higher.", "Some polarisation reaches 1 per μm at 1.02 eV, and at 1.34 eV all of them do, a spread of 0.32 eV. The first polarisation lies at 25° from a and the last at 15° from c, 84° apart.", "Up to 8 eV, the mean ε₂, smoothed, has peaks of 7.4 at 4.6 eV and 7.4 at 6.4 eV.", "Light of 589 nm lies above the direct gap, so the index there is the real part of a complex one, which we haven't tested and which can change fast with the wavelength. The mean index rises by 0.1217 from 656 to 486 nm, for an Abbe number of 16.7, which doesn't count, since the crystal absorbs at or near those wavelengths.", "Sunlight (AM1.5G) offers 48.9 mA/cm² above the band gap of 0.99 eV, of which a film 500 nm thick on a mirror, with no reflection at its front, absorbs 44.5. With only the radiative loss of a perfect absorber with that gap, a film's efficiency would be 28.6%. That is as uncertain as the absorption near the edge.", "The shift exceeds the gap that it corrects, so the strength of the absorption near the edge is uncertain."]}, "run_times": {"this_property": ["HSE06 single point with band energies (16 atoms, 60 k-points, bands at 7 k-points): 79 s on 32 vCPUs (AMD EPYC).", "HSE06 single point (16 atoms, 60 k-points): 3.9 min on 32 vCPUs (AMD EPYC).", "r²SCAN single point with independent-particle optics, 2 runs (16 atoms, 5×5×5 k-mesh): 40 s (1 k-point for the optics, 20 empty bands) and 21 min (61 empty bands) on 16 vCPUs (AMD EPYC).", "Together these used 8.6 vCPU-hours."]}}